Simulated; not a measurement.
{"formula": "CoPtGe2", "space_group": "Pmc2_1", "property": "plasma frequency and Fermi velocity", "method": {"name": "r²SCAN", "program": "The DFT code and BoltzTraP2 26.3.1", "known_error": "In our tests on 28 metals, its plasma frequencies missed the measured ones by 13% in the median and were mostly too high, most of all in the magnets Fe and FeSn, at 1.7 and 2.6 times the measured."}, "notes": ["BoltzTraP2 interpolated the bands from 295 irreducible k-points. The sums over the Fermi surface are at 300 K, without spin–orbit coupling. The plasma frequency is Drude's, unscreened. All electrons are taken to have one mean free path λ, which isn't calculated. Correlations that make electrons heavier are left out.", "The remaining notes are on the crystal's structure and ground state.", "r²SCAN puts the magnetic metals Cr, Fe and Co too low in energy beside many of their compounds, so one that has been made can seem unstable, most of all where that element is among its competing phases."], "structure": {"cell": {"a": 3.525, "b": 6.123, "c": 5.399}, "sites": [["Co", "2a", 0, 0.0432, 0], ["Pt", "2b", 0.5, 0.4375, -0.002], ["Ge", "2a", 0, 0.3095, 0.3177], ["Ge", "2b", 0.5, 0.1406, 0.6963]], "relaxed_in": "r²SCAN", "starting_structure": "a guess, made by putting other elements into a structure that a learned potential had relaxed, and scaling its cell"}, "values": {"plasma_frequency_eV": 3.54, "rms_fermi_velocity_1e5_m_per_s": 6.53, "resistivity_times_mean_free_path_1e-16_ohm_m2": 26.1, "lowest_plasma_frequency_eV": 2.51, "highest_plasma_frequency_eV": 4.93, "resistivity_times_mean_free_path_along_best_axis_1e-16_ohm_m2": 13.7, "resistivity_times_mean_free_path_along_worst_axis_1e-16_ohm_m2": 52.7}, "ground_state": {"method": "r²SCAN", "program": "dft", "energy_above_hull_meV_per_atom": 8, "magnetic_order": "none"}, "notes_on_the_results": {"notes": ["The plasma frequency is 4.93 eV along a, 2.64 along b and 2.51 along c, with a root mean square of 3.54. On their own k-mesh, these sums have 0.16 states per eV and atom at the Fermi level.", "The resistivity times λ is 13.7 × 10⁻¹⁶ Ω m² along a, 43.1 along b and 52.7 along c, with a harmonic mean of 26.1.", "The remaining notes are on the crystal's structure and ground state.", "The crystal lies 8 meV per atom above another structure of this formula, one built by analogy with a form of RhPtGe₂, in space group P2_1/m."]}, "run_times": {"this_property": ["r²SCAN single point with band energies (8 atoms, 400 k-points, bands at 120 k-points): 26 s on 4 vCPUs (Intel Xeon).", "r²SCAN single point with band energies, 2 runs (8 atoms, 400 k-points): 15 s (bands at 295 k-points) and 20 s (bands at 320 k-points) on 16 vCPUs (AMD EPYC).", "BoltzTraP2, band interpolation and Boltzmann transport, 2 runs (8 atoms, 5 bands): 4 s (120 irreducible k-points) and 4 s (295 irreducible k-points) on 4 vCPUs (Intel Xeon).", "Together these used 12 vCPU-minutes."]}}